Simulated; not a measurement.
{"title": "First ligand exchange, on α-cristobalite SiO₂(101) with 4.9 single silanols per nm²: GaCl₃ monomer binds at O–H and loses Cl as HCl", "sort": "first ligand exchange", "process": "Steps of this sort occur in a precursor's half-cycle of atomic layer deposition. These molecules and this surface are one of many combinations that were calculated for comparison, and need not be a working process.", "equation": "O–H* + GaCl₃ → O–GaCl₂* + HCl", "notation": "A star marks what is bound to the surface. GaCl₃ arrives as a monomer. Such compounds can form dimers or chains, and the energies leave out what it takes to part those.", "surface": "α-cristobalite SiO₂(101) with 4.9 single silanols per nm²", "molecules": ["GaCl₃, gallium trichloride", "HCl, hydrogen chloride"], "series": [{"series": "on several surfaces: GaCl₃ monomer binds at X–H and loses Cl as HCl", "what_changes": "the surface", "here": "α-cristobalite SiO₂(101) with 4.9 single silanols per nm²"}, {"series": "on α-cristobalite SiO₂(101) with 4.9 single silanols per nm²: MCl₃ binds at O–H and loses Cl as HCl", "what_changes": "the central atom M", "here": "Ga (monomer)"}, {"series": "on α-cristobalite SiO₂(101) with 4.9 single silanols per nm²: GaL₃ binds at O–H and loses L as HL", "what_changes": "the ligand L", "here": "Cl (monomer)"}, {"series": "on α-cristobalite SiO₂(101) with 4.9 single silanols per nm²: a precursor of Ga binds at O–H and loses Cl as HCl", "what_changes": "the rest of the precursor", "here": "GaCl₃ monomer"}], "method": {"slab": "The slab was cut from the bulk crystal, with two sheets of tetrahedra. Its lowest layers are held at the bulk's places, and their cut bonds are capped with H. Its top was annealed with the learned potential PET-MAD-S 1.6, and r²SCAN+rVV10 then chose among several forms. The cell has r²SCAN+rVV10's own lattice constants. For this record DFT relaxed all but the 40 held atoms of the slab's 112 (Si₃₂H₁₆O₆₄), in a periodic cell of 12.86 by 12.86 Å at 99° (1.63 nm²) that is 25 Å high. Any DFT that went into making the slab beforehand, as for its lattice constants, was done in our DFT code, another plane-wave PAW code.", "dft": "Plane-wave PAW DFT in VASP 6.6.1, with a cutoff of 500 eV, the Γ point alone, Gaussian smearing of 0.01 eV and a dipole correction. Each gas is one molecule in a box, at the same cutoff. The PAW datasets are VASP's Cl_h, Ga_d, H_GW, O_GW_new and Si, whose projectors are applied in real space on slabs. Structures were converged on r²SCAN+rVV10's own forces, to 0.03 eV/Å unless a doubt says otherwise, by our optimiser, in which a learned potential only chooses the next point. Each energy is then a single point from a fresh start, with its total moment held at a whole number. Where a closed shell on a slab had orbitals that polarise easily, or a narrow gap, a start with opposed moments was tried too, and a triplet if that won, if the gap was narrow or, in r²SCAN+rVV10, if one atom had filled and empty levels close together. A molecule with a small gap was tried at other total moments. Other methods began from r²SCAN+rVV10's moments, and on a slab kept an open shell's total. The lowest state is given, and that search can miss a lower one. The values in HSE06-D3(BJ), rev-vdW-DF2 and RPBE are such single points on r²SCAN+rVV10's structures, and not those methods' own minima or saddles. RPBE has no dispersion term, so can put a state that dispersion binds, as it does a large adsorbed molecule, far too high. Short launches in RPBE start each run, seed its spins, and print the charges of r²SCAN+rVV10's orbitals, which they then hold still. Their energies and forces, of which VASP can warn, aren't used.", "search": "Paths were searched with the potential PET-MAD (PET-MAD-S 1.6, learned from r²SCAN without spin), with D3(BJ) added. From 16 choices of reacting atoms it relaxed 277 poses with the bonds half made, tried to climb from 33 of them to saddles, and drove the bonds from 20 other starts, and found 30 paths, repeats included. The choices were of these sorts: at an OH bonded to one Si, with that group's own hydrogen; at an OH bonded to one Si, with the proton of a neighbour, an OH bonded to one Si; at an OH bonded to one Si, with that group's own hydrogen, from a start that also touches an OH bonded to one Si. A second learned potential made 174 further searches for saddles and relaxed 200 poses of the adsorbed gas. 8 of the lowest paths were then tried in DFT. The record gives one that runs downhill from the gas if there is one, and otherwise the lowest, preferring those without side reactions. Each saddle has a negative curvature in DFT, and was followed down on both sides. A lower path, or another reaction altogether, may exist. Any barrier between the gas and the path's start wasn't searched for in DFT.", "clusters": "A value “on a cluster” is the slab's in HSE06-D3(BJ), plus the named method's less HSE06-D3(BJ)'s on H8Cl3GaO2Si2, which is cut from each structure around the reacting atoms, with H on its 6 cut bonds. A gas is its own cluster. Those runs are PySCF's, all-electron and scalar-relativistic (X2C), with density fitting and no counterpoise correction. The functionals are in x2c-TZVPPall with added diffuse functions, and the VV10 and rVV10 terms are evaluated on densities that were converged without them. CCSD(T) is on restricted Hartree–Fock orbitals in x2c-TZVPPall, with a frozen core, and without the empty natural orbitals that MP2 and HSE06 hardly fill. MP2 adds those orbitals and the step to x2c-QZVPPall with diffuse functions, without extrapolating. Whatever the cluster leaves out, such as most of a molecule's binding by dispersion, stays the hybrid's. As a test of the cut, the change from r²SCAN+rVV10 to HSE06-D3(BJ) in the barrier differs by 0.02 eV between cluster and slab, or 2% of that value. In six other cases, ωB97M-V's values on a cluster lay a mean 0.07 eV (6%) from its values on the whole slab in our DFT code, mostly binding more, and 0.19 eV (25%) for one adsorption.", "zero_point_terms": "They are harmonic, from the vibrations of 10 atoms at and around the reacting bonds, with all the others held. Each is for r²SCAN+rVV10's own states, and needn't suit a method whose value is between others. DFT's are from central differences of 0.03 Å, which soften the turning of an X–H, so that a free H₂'s or HF's reads up to about 200i cm⁻¹. "}, "known_errors": ["This sort of step missed our check against measurements. Against 4 measured apparent activation energies, of silanes with silica's OH and of water with Al–CH₃, with zero-point terms added, r²SCAN+rVV10 was off by 0.27 eV on average (31% of their mean size), and too low in 2. On the same structures the error was 0.26 eV (30%) in HSE06-D3(BJ), 0.28 eV (33%) in rev-vdW-DF2, 0.48 eV (56%) in RPBE. Of 5 differences over 0.3 eV between those cases, r²SCAN+rVV10 had the right sign in 3, and was off by 0.45 eV (55%) on average. One reference was measured in supercritical CO₂, and one is our slope through two measured rates. No barrier of a metal precursor, or on a nitride, was checked. As a rough test of energies, one molecule's ligand exchanges in r²SCAN+rVV10 released this share of a whole cycle's measured heat, which includes the film's condensation: 72% for Al₂O₃. These checks, and any counts of repeated searches, are from calculations in our DFT code, another code. On our DFT code's structures for 81 cases, VASP's barriers and energies differed from that code's by a mean 0.016 eV in r²SCAN+rVV10 (1.4% of their mean size), by 0.009 eV or less in HSE06-D3(BJ) and RPBE (under 1%), and by 0.031 eV in rev-vdW-DF2 (3%). In the 38 quickest of 64 cases that were repeated whole, r²SCAN+rVV10's values differed by a median 0.013 eV (1%). But three of those searches ended with another path or site, and had values up to fourfold, or 1.5 eV, apart.", "In 97 random steps of this kind, searched with one potential, a second search with twice the tries found a path more than 0.1 eV lower, or one with no barrier, in 16, where barriers averaged 0.9 eV. Three slower ones hadn't ended, and neither search can find a mechanism that wasn't among its routes.", "In our DFT code, a finer k-mesh moved barriers and reaction energies by under 0.01 eV on average (under 1%), and by 0.17 eV at most.", "Energies are electronic ones, extrapolated to no smearing, with no zero-point, thermal or entropy terms and no spin–orbit coupling. They hold for this slab and coverage, and the slab's size wasn't varied for this case."], "reacting_bonds": {"site_and_mechanism": "at an OH bonded to one Si, with that group's own hydrogen, from a start that also touches an OH bonded to one Si", "bonds_to_form": ["H102–Cl115", "Ga113–O98"], "bonds_to_break": ["O98–H102"], "pairs_that_the_search_drew_together": ["Ga113–O105"], "bonds_free_to_break_or_stay": ["Ga113–Cl115"]}, "outcome": "One saddle was found on the path.", "values": [{"quantity": "barrier", "definition": "The energy of the saddle less that of the adsorbed complex. The path itself starts 0.20 eV above the latter, and no barrier between those two was calculated.", "eV": {"r²SCAN+rVV10": 0.77, "CCSD(T) on a cluster": 0.92, "HSE06-D3(BJ)": 0.86, "rev-vdW-DF2": 0.78, "RPBE": 1.05, "ωB97M-V on a cluster": 0.9}, "agreement": "The slab's 3 methods with dispersion span 0.09 eV, or 12% of r²SCAN+rVV10's value.", "zero_point_term_to_add_eV": {"r²SCAN+rVV10": -0.13}}, {"quantity": "saddle's energy from the gas", "definition": "The energy of the saddle less that of the reactants apart. It's negative where the saddle lies below the gas's level.", "eV": {"r²SCAN+rVV10": -0.54, "CCSD(T) on a cluster": -0.41, "HSE06-D3(BJ)": -0.47, "rev-vdW-DF2": -0.35, "RPBE": 0.61, "ωB97M-V on a cluster": -0.44}, "agreement": "The slab's 3 methods with dispersion agree on the sign, and span 0.19 eV, or 35% of r²SCAN+rVV10's value. RPBE, without dispersion, has the opposite sign to r²SCAN+rVV10.", "zero_point_term_to_add_eV": {"r²SCAN+rVV10": -0.09}}, {"quantity": "reverse barrier", "definition": "The energy of the saddle less that of the path's end.", "eV": {"r²SCAN+rVV10": 0.39, "CCSD(T) on a cluster": 0.6, "HSE06-D3(BJ)": 0.45, "rev-vdW-DF2": 0.4, "RPBE": 0.41, "ωB97M-V on a cluster": 0.51}, "agreement": "The slab's 3 methods with dispersion span 0.06 eV, or 15% of r²SCAN+rVV10's value.", "zero_point_term_to_add_eV": {"r²SCAN+rVV10": -0.06}}, {"quantity": "adsorption energy", "definition": "The energy of the adsorbed complex less that of the reactants apart. It's negative where the gas binds, before it reacts. Places near the reacting sites were searched, and DFT also began from the lowest pose of a separate search over the whole face.", "eV": {"r²SCAN+rVV10": -1.31, "CCSD(T) on a cluster": -1.33, "HSE06-D3(BJ)": -1.32, "rev-vdW-DF2": -1.13, "RPBE": -0.44, "ωB97M-V on a cluster": -1.34}, "agreement": "The slab's 3 methods with dispersion agree on the sign, and span 0.19 eV, or 15% of r²SCAN+rVV10's value. RPBE, without dispersion, has the same sign as r²SCAN+rVV10.", "zero_point_term_to_add_eV": {"r²SCAN+rVV10": 0.03}}, {"quantity": "reaction energy", "definition": "The energy of the products apart less that of the reactants apart. It's negative where the step releases energy. The surface after was relaxed from this path's end, and may not be in its lowest form.", "eV": {"r²SCAN+rVV10": -0.54, "CCSD(T) on a cluster": -0.67, "HSE06-D3(BJ)": -0.53, "rev-vdW-DF2": -0.38, "RPBE": 0.2, "ωB97M-V on a cluster": -0.61}, "agreement": "The slab's 3 methods with dispersion agree on the sign, and span 0.16 eV, or 30% of r²SCAN+rVV10's value. RPBE, without dispersion, has the opposite sign to r²SCAN+rVV10.", "zero_point_term_to_add_eV": {"r²SCAN+rVV10": -0.09}}, {"quantity": "reaction energy before anything leaves", "definition": "The energy of the path's end less that of the reactants apart.", "eV": {"r²SCAN+rVV10": -0.94, "CCSD(T) on a cluster": -1.01, "HSE06-D3(BJ)": -0.91, "rev-vdW-DF2": -0.74, "RPBE": 0.2, "ωB97M-V on a cluster": -0.95}, "agreement": "The slab's 3 methods with dispersion agree on the sign, and span 0.20 eV, or 21% of r²SCAN+rVV10's value. RPBE, without dispersion, has the opposite sign to r²SCAN+rVV10.", "zero_point_term_to_add_eV": {"r²SCAN+rVV10": -0.04}}, {"quantity": "desorption energy of what leaves", "definition": "The energy of the products apart less that of the path's end. It includes the surface's relaxation afterwards, and no barrier to it was searched for.", "eV": {"r²SCAN+rVV10": 0.4, "CCSD(T) on a cluster": 0.34, "HSE06-D3(BJ)": 0.39, "rev-vdW-DF2": 0.36, "RPBE": 0.0, "ωB97M-V on a cluster": 0.34}, "agreement": "The slab's 3 methods with dispersion agree on the sign, and span 0.04 eV, or 10% of r²SCAN+rVV10's value.", "zero_point_term_to_add_eV": {"r²SCAN+rVV10": -0.05}}], "rate_constants": {"about": "log₁₀ of rates in s⁻¹ over one saddle at one site, by harmonic transition-state theory. Each takes its method's energies, and r²SCAN+rVV10's quantum vibrations of the atoms that the zero-point terms cover, with those under 50 cm⁻¹ raised to that. The spread is that of the methods with dispersion. It isn't the whole error, since tunnelling, other paths, anharmonic motion and the other atoms' entropy are left out. None is given where a barrier is too low for the theory, or from a molecule that the method binds by under 3kT. They haven't been checked against measurements, and aren't rates of growth or etching.", "tables": [{"of": "From the gas over the saddle. It's for a free site and an ideal gas at 1 Torr, and holds while adsorbed molecules mostly desorb again. None is given where they would mostly fill the site.", "rates": [{"celsius": 300, "log10_per_second": {"r²SCAN+rVV10": null, "CCSD(T) on a cluster": 4.4, "HSE06-D3(BJ)": null, "rev-vdW-DF2": 3.9, "RPBE": -4.6, "ωB97M-V on a cluster": null}}, {"celsius": 400, "log10_per_second": {"r²SCAN+rVV10": null, "CCSD(T) on a cluster": 3.8, "HSE06-D3(BJ)": 4.2, "rev-vdW-DF2": 3.4, "RPBE": -3.8, "ωB97M-V on a cluster": 4.1}}]}, {"of": "From the adsorbed complex over the saddle. The molecule can desorb instead, so this doesn't rank gases by how readily they react.", "rates": [{"celsius": 100, "log10_per_second": {"r²SCAN+rVV10": 3.6, "CCSD(T) on a cluster": 1.5, "HSE06-D3(BJ)": 2.3, "rev-vdW-DF2": 3.4, "RPBE": -0.3, "ωB97M-V on a cluster": 1.8}, "spread_in_decades": 2.1}, {"celsius": 200, "log10_per_second": {"r²SCAN+rVV10": 5.4, "CCSD(T) on a cluster": 3.7, "HSE06-D3(BJ)": 4.4, "rev-vdW-DF2": 5.3, "RPBE": 2.4, "ωB97M-V on a cluster": 4.0}, "spread_in_decades": 1.7}, {"celsius": 300, "log10_per_second": {"r²SCAN+rVV10": 6.6, "CCSD(T) on a cluster": 5.2, "HSE06-D3(BJ)": 5.8, "rev-vdW-DF2": 6.5, "RPBE": 4.1, "ωB97M-V on a cluster": 5.5}, "spread_in_decades": 1.4}, {"celsius": 400, "log10_per_second": {"r²SCAN+rVV10": 7.4, "CCSD(T) on a cluster": 6.3, "HSE06-D3(BJ)": 6.8, "rev-vdW-DF2": 7.4, "RPBE": 5.3, "ωB97M-V on a cluster": 6.5}, "spread_in_decades": 1.1}]}, {"of": "Backwards from the path's end over the saddle. The molecule can desorb instead, so this doesn't rank gases by how readily they react.", "rates": [{"celsius": 100, "log10_per_second": {"r²SCAN+rVV10": 7.7, "CCSD(T) on a cluster": 4.9, "HSE06-D3(BJ)": 7.0, "rev-vdW-DF2": 7.7, "RPBE": null, "ωB97M-V on a cluster": 6.1}, "spread_in_decades": 2.8}, {"celsius": 200, "log10_per_second": {"r²SCAN+rVV10": 8.7, "CCSD(T) on a cluster": 6.4, "HSE06-D3(BJ)": 8.1, "rev-vdW-DF2": 8.6, "RPBE": null, "ωB97M-V on a cluster": 7.4}, "spread_in_decades": 2.3}, {"celsius": 300, "log10_per_second": {"r²SCAN+rVV10": 9.3, "CCSD(T) on a cluster": 7.5, "HSE06-D3(BJ)": 8.8, "rev-vdW-DF2": 9.3, "RPBE": null, "ωB97M-V on a cluster": 8.3}, "spread_in_decades": 1.8}, {"celsius": 400, "log10_per_second": {"r²SCAN+rVV10": 9.7, "CCSD(T) on a cluster": 8.2, "HSE06-D3(BJ)": 9.3, "rev-vdW-DF2": 9.7, "RPBE": null, "ωB97M-V on a cluster": 8.9}, "spread_in_decades": 1.5}]}]}, "notes": ["A separate search over sites and conformers found no product of this equation alone that lies more than 0.05 eV below this path's.", "HSE06-D3(BJ)'s exact exchange is on VASP's coarser grid (PRECFOCK = Fast). "], "states": {"about": "All of these are r²SCAN+rVV10's, unless a key names another method. An atom's number is its place in the cell, and a bonded neighbour is any atom within about 1.3 times the sum of the covalent radii, which at a saddle can be a mere contact. Energies count from the surface before the step, with any arriving gas far away. An imaginary wavenumber is from DFT's curvature along a direction that the optimiser's model gave, so its size is roughly a lower limit. Stiff vibrations are the harmonic ones above 1300 cm⁻¹, of the atoms around the reacting bonds alone. A slab's gap and edges are those of the whole thin slab at its k-points, surface states and underside included, so they aren't the material's own. Where a molecule has no bound empty level, its LUMO is a state of its box. The dipole is the whole cell's, and is positive where its positive end is on top. Bader's charges are from VASP's smooth valence density, in basins that critic2 found, and in tests lay up to 0.23 e from those of our DFT code (about 6% of Si's, and 10% of H's). ", "in_order": [{"state": "the surface before the step", "is": "a minimum", "lengths_Å": {"O98–H102": 0.97}, "stiff_vibrations_per_cm": [3705, 3773], "bonded_neighbours_Å": {"O98": "H102 0.97, Si74 1.63", "H102": "O98 0.97", "O105": "H109 0.96, Si81 1.63"}, "bader_charges_e": {"O98": -1.49, "H102": 0.69, "O105": -1.47}, "gap_eV": {"r²SCAN+rVV10": 6.71, "HSE06-D3(BJ)": 7.75}, "band_edges_from_the_vacuum_eV": {"r²SCAN+rVV10": {"highest_filled": -8.31, "lowest_empty": -1.59}, "HSE06-D3(BJ)": {"highest_filled": -9.19, "lowest_empty": -1.44}}, "dipole_e_Å": -0.1}, {"state": "the arriving gas", "is": "a molecule of GaCl₃", "lengths_Å": {"Ga113–Cl115": 2.1}, "bonded_neighbours_Å": {"Ga113": "Cl116 2.10, Cl114 2.10, Cl115 2.10", "Cl115": "Ga113 2.10"}, "bader_charges_e": {"Ga113": 1.57, "Cl115": -0.52}, "homo_lumo_gap_eV": {"r²SCAN+rVV10": 5.63, "HSE06-D3(BJ)": 6.59}}, {"state": "the adsorbed complex", "is": "a minimum off the path, the lowest that was found with the gas whole, which may lie at another site", "energy_eV": -1.31, "lengths_Å": {"Ga113–Cl115": 2.12, "Ga113–O105": 2.0, "Cl114–H102": 2.26}, "stiff_vibrations_per_cm": [3422, 3643], "bonded_neighbours_Å": {"H102": "O98 0.97", "O105": "H109 0.98, Si81 1.68, Ga113 2.00", "Ga113": "O105 2.00, Cl115 2.12, Cl116 2.15, Cl114 2.16", "Cl114": "Ga113 2.16", "Cl115": "Ga113 2.12"}, "bader_charges_e": {"H102": 0.67, "O105": -1.48, "Ga113": 1.67, "Cl114": -0.58, "Cl115": -0.56, "sum over the atoms from the gas": -0.05}, "gap_eV": {"r²SCAN+rVV10": 5.97, "HSE06-D3(BJ)": 6.87}, "dipole_e_Å": -0.5}, {"state": "the path's start", "is": "a minimum", "energy_eV": -1.11, "lengths_Å": {"H102–Cl115": 3.62, "Ga113–O98": 2.01, "O98–H102": 0.99, "Ga113–O105": 3.87, "Ga113–Cl115": 2.14}}, {"state": "the saddle", "is": "a saddle", "energy_eV": -0.54, "lengths_Å": {"H102–Cl115": 1.5, "Ga113–O98": 1.91, "O98–H102": 1.26, "Ga113–O105": 2.11, "Ga113–Cl115": 2.66}, "angles_deg": {"O98–H102–Cl115": 149, "Ga113–Cl115–H102": 56, "H102–O98–Ga113": 86, "Cl115–Ga113–O98": 69}, "imaginary_wavenumber_per_cm": 400, "stiff_vibrations_per_cm": [1410, 3493], "bonded_neighbours_Å": {"O98": "H102 1.26, Si74 1.64, Ga113 1.91", "H102": "O98 1.26, Cl115 1.50", "O105": "H109 0.98, Si81 1.68, Ga113 2.11", "Ga113": "O98 1.91, O105 2.11, Cl114 2.14, Cl116 2.15, Cl115 2.66", "Cl115": "H102 1.50, Ga113 2.66"}, "bader_charges_e": {"O98": -1.44, "H102": 0.53, "O105": -1.48, "Ga113": 1.77, "Cl115": -0.57}, "gap_eV": {"r²SCAN+rVV10": 5.33, "HSE06-D3(BJ)": 6.31}, "dipole_e_Å": -0.58}, {"state": "the path's end", "is": "a minimum", "energy_eV": -0.94, "lengths_Å": {"H102–Cl115": 1.31, "Ga113–O98": 1.82, "O98–H102": 1.81, "Ga113–O105": 2.01, "Ga113–Cl115": 3.95}, "stiff_vibrations_per_cm": [2534, 3415], "bonded_neighbours_Å": {"O98": "Si74 1.62, Ga113 1.82", "H102": "Cl115 1.31", "O105": "H109 0.99, Si81 1.69, Ga113 2.01", "Ga113": "O98 1.82, O105 2.01, Cl116 2.14, Cl114 2.14", "Cl115": "H102 1.31"}, "bader_charges_e": {"O98": -1.47, "H102": 0.38, "O105": -1.46, "Ga113": 1.78, "Cl115": -0.39}, "gap_eV": {"r²SCAN+rVV10": 5.98, "HSE06-D3(BJ)": 6.98}, "dipole_e_Å": -0.41}, {"state": "the surface after the step", "is": "a minimum", "lengths_Å": {"Ga113–O98": 1.79, "Ga113–O105": 2.03}, "stiff_vibrations_per_cm": [3465], "bonded_neighbours_Å": {"O98": "Si74 1.60, Ga113 1.79", "O105": "H109 0.98, Si81 1.69, Ga113 2.03", "Ga113": "O98 1.79, O105 2.03, Cl116 2.15, Cl114 2.15"}, "bader_charges_e": {"O98": -1.47, "O105": -1.47, "Ga113": 1.78}, "gap_eV": {"r²SCAN+rVV10": 6.19, "HSE06-D3(BJ)": 7.21}, "band_edges_from_the_vacuum_eV": {"r²SCAN+rVV10": {"highest_filled": -8.41, "lowest_empty": -2.22}, "HSE06-D3(BJ)": {"highest_filled": -9.18, "lowest_empty": -1.96}}, "dipole_e_Å": -0.36}, {"state": "the leaving gas", "is": "a molecule of HCl", "lengths_Å": {"H102–Cl115": 1.28}, "stiff_vibrations_per_cm": [2971], "bonded_neighbours_Å": {"H102": "Cl115 1.28", "Cl115": "H102 1.28"}, "bader_charges_e": {"H102": 0.29, "Cl115": -0.29}, "homo_lumo_gap_eV": {"r²SCAN+rVV10": 7.8, "HSE06-D3(BJ)": 8.31}}]}, "structures": {"about": "Positions in Å of the reacting groups and the atoms that hold them, with the vacuum along +z. The slab is periodic in its plane, so two bonded atoms may be printed a cell apart. The minima and saddles are r²SCAN+rVV10's.", "the path's start": "Si74 1.21 10.64 12.28; Si81 5.06 12.27 12.79; O98 1.40 11.40 13.77; H102 1.37 12.39 13.80; O105 4.78 11.63 14.25; H109 5.51 11.28 14.76; Ga113 1.30 10.73 15.66; Cl114 2.61 9.02 15.71; Cl115 -0.79 10.27 15.79; Cl116 1.97 12.49 16.68", "the saddle": "Si74 1.26 10.60 12.35; Si81 5.03 12.20 12.67; O98 1.57 11.27 13.81; H102 0.71 11.47 14.71; O105 4.62 11.33 14.04; H109 4.92 10.39 14.04; Ga113 2.86 11.48 15.20; Cl114 3.31 9.67 16.25; Cl115 0.39 11.77 16.14; Cl116 3.38 13.50 15.75", "the path's end": "Si74 1.23 10.61 12.40; Si81 5.04 12.20 12.64; O98 1.52 11.27 13.85; H102 0.07 11.85 14.77; O105 4.68 11.29 14.03; H109 5.02 10.37 14.00; Ga113 2.92 11.28 15.01; Cl114 3.14 9.43 16.09; Cl115 -0.90 12.12 15.60; Cl116 3.03 13.13 16.08"}, "run_times": ["search for the step's paths with the learned potential PET-MAD and D3(BJ) (116 atoms): 3,708 s on 16 vCPUs (AMD EPYC).", "first guesses at the step's saddles with the learned potential PET-MAD and D3(BJ) (116 atoms): 373 s on 16 vCPUs (AMD EPYC).", "searches for saddles and their ends with a learned potential, and not DFT, 3 runs (116 atoms): 32 to 294 s each on one shared H100.", "relaxations with a learned potential, and not DFT, 2 runs (114 to 116 atoms): 28 to 31 s each on one shared H100.", "checks of the proposed structures with the learned potential PET-MAD and D3(BJ), 2 runs (116 atoms): 46 to 345 s each on 8 vCPUs (AMD EPYC, Intel Xeon).", "search for the lowest product with the learned potential PET-MAD and D3(BJ) (116 atoms): 344 s on 16 vCPUs (Intel Xeon).", "single points of a molecule or a capped cluster in HSE06-D3(BJ), ωB97M-V, r²SCAN+rVV10, in a triple-zeta basis, in PySCF, 7 runs (2 to 16 atoms): 6 to 125 s each on 8 vCPUs (AMD EPYC).", "CCSD(T) of a molecule or a capped cluster in a triple-zeta basis, with MP2 in a quadruple-zeta one, in PySCF, 3 runs (2 to 12 atoms): 5 to 57 s each on 8 vCPUs (AMD EPYC).", "CCSD(T) of a molecule or a capped cluster in a triple-zeta basis, with MP2 in a quadruple-zeta one, in PySCF, 4 runs (14 to 16 atoms): 492 to 1,373 s each on 16 vCPUs (AMD EPYC)."]}